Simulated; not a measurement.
{"formula": "Ti12CuAl3", "space_group": "P4/mmm", "property": "altermagnetism and spin splitting", "method": {"name": "r²SCAN", "program": "dft", "known_error": "Its classing of a given order agreed with a second analysis for all 137 antiferromagnets in our tests, so it is as sure as the calculated order and structure."}, "notes": ["The remaining notes are on the crystal's structure and ground state.", "r²SCAN can give a metal moments that are too large, or that the real one lacks, and can choose the wrong order."], "caution": "The crystal's structure or ground state is in some doubt; see the notes after the results.", "values": {"is_altermagnet": false, "largest_spin_moment_within_a_sphere_μB": 0.87}, "structure": {"cell": {"a": 4.026, "c": 16.133}, "sites": [["Ti", "1a", 0, 0, 0], ["Ti", "1b", 0, 0, 0.5], ["Ti", "2g", 0, 0, 0.2455], ["Ti", "4i", 0, 0.5, 0.122], ["Ti", "4i", 0, 0.5, 0.3741], ["Cu", "1c", 0.5, 0.5, 0], ["Al", "1d", 0.5, 0.5, 0.5], ["Al", "2h", 0.5, 0.5, 0.2461]], "relaxed_in": "r²SCAN", "starting_structure": "a calculated one from the Alexandria database"}, "ground_state": {"method": "r²SCAN", "program": "dft", "energy_above_hull_meV_per_atom": 44, "magnetic_order": "antiferromagnetic"}, "notes_on_the_results": {"notes": ["In the calculated order, spins are opposed in all of the Ti2–Ti5 pairs at 2.86 Å and in half of the Ti1–Ti1 pairs at 4.03 Å. An element's sites are numbered as they come in the structure. The real crystal's pattern can be another.", "It isn't an altermagnet, since a translation takes one spin's atoms to the other's, which makes the two spins' bands the same at every k-point. None of the orders that were searched is one.", "The remaining notes are on the crystal's structure and ground state.", "In its magnetic order, a distortion strains the crystal by up to 0.3%, which is averaged out in the structure that is given."]}}